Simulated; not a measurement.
{"formula": "Ag6Au2Sb", "space_group": "Immm", "property": "orbital make-up of the electronic states", "method": {"name": "r²SCAN, with Löwdin's projections of the states", "program": "our DFT code", "known_error": "In our tests on 61 crystals, our DFT code and VASP agreed within 0.05 eV on a centre and 1 point on a share nine times in ten, but another choice of orbitals often changes a share by 10 to 60% of itself, and typically moves a centre by 0.1 eV, or by 0.3 for an early metal's d and 0.7 for a metal's p."}, "notes": ["Our DFT code projects the states on free atoms' orbitals, made orthogonal by Löwdin's method, and our own script averages over energy, so counts and shares are approximate.", "A shell's centre is the mean energy of the middle 80% of its filled states, over all its element's atoms, and its marks are the means around their 10% and 90% points. Its count includes its share of the bonds, so a formally empty shell has one too.", "Energies are from the Fermi level, and states are counted down to −12 eV, or −17 for Sb 5s and Sb 5p. A shell may have gaps between its marks, so its centre is a mean and needn't be a level. Weight in a distant band can pull a mark far out, and the centre too.", "Densities of states are of both spins, and are converged to about 5%, except beside narrow peaks and in dips. Those at the Fermi level are averaged over about 0.1 eV, so beside a steep edge they take in its tail.", "These states are calculated without spin–orbit coupling, which would split Au 5d and Sb 5p."], "caution": "Some of these results are doubtful; see the notes after them.", "values": {"filled_shells": {"Ag 4d": {"electrons_per_atom": 9.9, "centre_eV": -4.77, "lower_mark_eV": -6.1, "upper_mark_eV": -3.3}, "Au 5d": {"electrons_per_atom": 9.8, "centre_eV": -4.17, "lower_mark_eV": -6.0, "upper_mark_eV": -2.8}, "Sb 5s": {"electrons_per_atom": 1.8, "centre_eV": -9.36, "lower_mark_eV": -11.9, "upper_mark_eV": -2.3}, "Sb 5p": {"electrons_per_atom": 3.7, "centre_eV": -3.73, "lower_mark_eV": -7.2, "upper_mark_eV": -0.7}}, "states_at_the_fermi_level_per_eV_per_atom": 0.28, "mean_states_per_eV_per_atom_in_ranges_from_the_fermi_level": {"−1.5 to 0 eV": 0.29, "−0.3 to 0 eV": 0.26, "0 to 0.3 eV": 0.25, "0 to 1.5 eV": 0.25}, "shares_at_the_fermi_level_percent": {"Sb 5p": 16, "Ag 4d": 11, "Au 5d": 6, "Sb 5s": 2, "the rest": 66}, "states_at_the_fermi_level_per_eV_per_atom_of_its_element": {"Ag 4d": 0.044, "Au 5d": 0.069, "Sb 5s": 0.055, "Sb 5p": 0.4}}, "structure": {"cell": {"a": 3.024, "b": 8.77, "c": 12.429}, "sites": [["Ag", "4g", 0, 0.3372, 0], ["Ag", "8l", 0, 0.3305, 0.3277], ["Au", "4i", 0, 0, 0.3366], ["Sb", "2a", 0, 0, 0]], "relaxed_in": "r²SCAN", "starting_structure": "a calculated one from the Alexandria database"}, "ground_state": {"method": "r²SCAN", "program": "our DFT code", "energy_above_hull_meV_per_atom": 62, "magnetic_order": "none"}, "notes_on_the_results": {"notes": ["Within 1.5 eV of the Fermi level the density of states, per eV and atom and averaged over about 0.1 eV, is highest (0.32) at −0.45 eV. Within 1.5 eV of the Fermi level it is lowest (0.22) at +0.45 eV.", "The rest of the states lies in shells that aren't named, such as most elements' outer s, or in no orbital, as between the atoms. At the Fermi level it is so large that the named shells are a poor description. Most metals' empty p shells aren't projected on, so their neighbours' counts and shares take in part of that weight."]}, "run_times": {"this_property": ["Our DFT code, r²SCAN single point with density of states (9 atoms, 12×12×12 k-mesh, 23×23×23 k-mesh for the density of states): 2.0 min on 16 vCPUs (AMD EPYC)."]}}